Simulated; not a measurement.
{"formula": "TlPb2InBr6", "space_group": "R3", "property": "electric field gradients and quadrupole couplings", "method": {"name": "r²SCAN+rVV10", "program": "dft", "known_error": "In our tests on 74 crystals, 83 quadrupole couplings of various elements lay typically 10% from the measured ones, and within 25% four times in five, though small ones can be far off."}, "notes": ["The gradients are for atoms at rest. Vzz is the tensor's principal value of largest size. A coupling is the size of eQVzz/h, for the isotope's tabulated quadrupole moment Q (Stone, IAEA, INDC(NDS)-0833, 2021). A site's number counts its element's sites in the structure's order.", "Spin–orbit coupling is left out, which can move the gradients at and beside Tl, Pb and In. In our tests it moved some heavy elements' by next to nothing, and Bi's in Bi₂Se₃ by over half.", "We haven't compared a gradient at Tl, Pb1 and Pb2 with measurement, so the known error doesn't cover it.", "The remaining notes are on the crystal's structure and ground state.", "Without spin–orbit coupling, the gap in r²SCAN+rVV10 of a halide of Tl or Pb is typically about 10% too narrow.", "With spin–orbit coupling a gap in r²SCAN+rVV10 is usually too narrow, so it needn't be nearer the real one than the gap without."], "caution": "The crystal's structure or ground state is in some doubt; see the notes after the results.", "structure": {"cell": {"a": 8.247, "c": 18.648}, "sites": [["Tl", "3a", 0, 0, 0], ["Pb", "3a", 0, 0, 0.23], ["Pb", "3a", 0, 0, 0.7293], ["In", "3a", 0, 0, 0.5012], ["Br", "9b", 0.0777, 0.7115, 0.7977], ["Br", "9b", 0.0768, 0.3732, 0.2939]], "relaxed_in": "r²SCAN+rVV10", "starting_structure": "a calculated one from the Alexandria database"}, "values": {"sites": {"Tl": {"Vzz_1e21_V_per_m2": 3.9, "asymmetry": 0.0}, "Pb1": {"Vzz_1e21_V_per_m2": 2.72, "asymmetry": 0.0}, "Pb2": {"Vzz_1e21_V_per_m2": 1.69, "asymmetry": 0.0}, "In": {"Vzz_1e21_V_per_m2": 0.2, "asymmetry": 0.0, "isotope": "115In", "quadrupole_coupling_size_MHz": 3.82, "highest_NQR_line_MHz": 0.636}, "Br1": {"Vzz_1e21_V_per_m2": 15.4, "asymmetry": 0.08, "Vzz_axis": "at 16° to its shortest bond (to Pb)", "isotope": "79Br", "quadrupole_coupling_size_MHz": 115, "highest_NQR_line_MHz": 57.7}, "Br2": {"Vzz_1e21_V_per_m2": 13.4, "asymmetry": 0.12, "Vzz_axis": "at 18° to its shortest bond (to Pb)", "isotope": "79Br", "quadrupole_coupling_size_MHz": 100, "highest_NQR_line_MHz": 50.3}}}, "ground_state": {"method": "r²SCAN+rVV10", "program": "dft", "energy_above_hull_meV_per_atom": 68, "magnetic_order": "none"}, "notes_on_the_results": {"notes": ["By Löwdin's projections, Br1's p orbital along the axis of Vzz holds 1.69 electrons, and the two across it 1.85 each on average; Br2's p orbital along the axis of Vzz holds 1.70 electrons, and the two across it 1.84 each on average. These counts move charge from anions to cations, so they compare only between sites with like neighbours, and to about 0.03 electron. In our tests an imbalance of under 0.2 electron followed the gradient poorly.", "The remaining notes are on the crystal's structure and ground state.", "The crystal's relaxation moved far from the starting structure."]}, "run_times": {"this_property": ["r²SCAN+rVV10 single point with electric field gradients (10 atoms, 5×5×5 k-mesh): 38 s on 4 vCPUs (Intel Xeon).", "r²SCAN+rVV10 single point (10 atoms, 5×5×5 k-mesh): 40 s on 4 vCPUs (Intel Xeon).", "Together these used 5.2 vCPU-minutes."]}}